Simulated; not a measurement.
{"formula": "SrLaMgTaO6", "space_group": "Pc", "property": "point defect", "of": {"defect": "O vacancy", "site": ["O", "2a", 0.0004, 0.4804, 0.7882]}, "method": {"name": "DD-RSH-CAM supercell at one k-point, with the atoms held where r²SCAN left them after a search in PBEsol, and corrected for its size, with a higher spin's energy counted from its closed shell's by a second code", "program": "VASP 6.6.1, with our DFT code for the band gap and the permittivities, our DFT code for the energy of a higher spin against its closed shell, and pydefect 0.10.1 for the correction", "known_error": "Seven anion vacancies' levels were 0.2 eV from measured ones on average. None of those checks against measurement had a state whose energy was counted from its closed shell's by a second code, as one is here."}, "notes": ["The remaining notes are on the crystal's structure and ground state.", "In a wide-gap oxide of Ti, V, Nb, Ta, Mo or W, the gap in r²SCAN is typically 0 to 15% below the measured edge of absorption, by our tests."], "caution": "Some of these results are doubtful; see the notes after them.", "structure": {"cell": {"a": 5.629, "b": 5.666, "c": 9.751, "beta": 125.24}, "sites": [["Sr", "2a", 0, 0.2248, 0], ["La", "2a", 0.4856, 0.2854, 0.4982], ["Mg", "2a", 0.2448, 0.248, 0.7501], ["Ta", "2a", 0.7448, 0.247, 0.2497], ["O", "2a", 0.0004, 0.4804, 0.7882], ["O", "2a", 0.068, 0.0427, 0.2914], ["O", "2a", 0.4407, 0.4652, 0.2169], ["O", "2a", 0.5013, 0.0345, 0.7092], ["O", "2a", 0.5651, 0.2691, 0.0067], ["O", "2a", 0.9074, 0.2355, 0.4943]], "relaxed_in": "r²SCAN", "starting_structure": "a calculated one from the Materials Project"}, "values": {"host_band_gap_eV": 7.18, "stable_charges": [2, 1, 0, -1, -2], "transition_levels": [{"charges": "+2/+1", "above_valence_band_eV": 4.41, "below_conduction_band_eV": 2.78}, {"charges": "+1/0", "above_valence_band_eV": 5.17, "below_conduction_band_eV": 2.01}, {"charges": "0/-1", "above_valence_band_eV": 5.92, "below_conduction_band_eV": 1.26}, {"charges": "-1/-2", "above_valence_band_eV": 6.58, "below_conduction_band_eV": 0.6}]}, "ground_state": {"method": "r²SCAN", "program": "our DFT code", "energy_above_hull_meV_per_atom": 0, "magnetic_order": "none"}, "notes_on_the_results": {"notes": ["Charges from +2 to −2 were calculated, in a supercell of 80 atoms whose images lie 11.3 Å apart. There, at one mean-value k-point, away from Γ, VASP relaxed 14 defect structures with PBEsol, and then, with r²SCAN, the best at each charge that the defect held. A relaxation stops, often at its first step in the second functional, once it is predicted to gain under 4 meV more in the first or 8 meV in the second, and that gain is counted. One that runs out of steps may have up to 50 meV left. The size correction (after Kumagai and Oba) uses a static permittivity of 23 to 25 by axis. Of three sites it is on the one that is lowest at a charge of +2, by 0.05 and 0.11 eV in PBEsol. Its other charges were started only there, and on another site its levels may differ. Of the six sites that O has, only three were calculated.", "VASP then ran DD-RSH-CAM on five of the defect's structures and on the perfect cell, with the atoms held. Those are the states that were stable in r²SCAN or might become so, and the hybrid hasn't tested any other charge. The valence-band top is the perfect cell's highest level, moved by r²SCAN's step from its k-point to the true top, and the gap of 7.2 eV is DD-RSH-CAM's by our DFT code. These values leave out spin–orbit coupling, which narrows the ground state's gap by 0.04 eV. DD-RSH-CAM's share of exact exchange falls from 100% at short range to 24% at long range, which is the inverse of the crystal's electronic permittivity, and is half way between at 0.3 Å. Where a band edge is made of d levels whose shell isn't full, DD-RSH-CAM's gap can be far too wide: by 1 to 3 eV in the monoxides from MnO to NiO (Liu et al., 2020, J. Phys.: Condens. Matter 32, 015502). In our tests it is 0.7 eV too wide in TiO₂, whose shell is empty, and in LiCoO₂, whose cobalt has no moment, it is 6.5 eV where HSE06 gives 4.2.", "As the Fermi level rises through the gap, the defect's charge goes from +2 to +1, then 0, then −1, then −2. (+2/+1) lies 4.41 eV above the valence-band top and 2.78 eV below the conduction-band bottom. (+1/0) lies 5.17 eV above the valence-band top and 2.01 eV below the conduction-band bottom. (0/−1) lies 5.92 eV above the valence-band top and 1.26 eV below the conduction-band bottom. (−1/−2) lies 6.58 eV above the valence-band top and 0.60 eV below the conduction-band bottom.", "At a charge of +2, its nearest Ta (at first 1.99 Å away) moves about 0.2 Å outwards, and its nearest Mg (at first 2.09 Å away) moves about 0.2 Å outwards. At a charge of +1, with one unpaired electron and 49% of the atoms' spin on one Ta, one La and one O, its nearest Ta (at first 1.99 Å away) moves about 0.15 Å outwards, and its nearest Mg (at first 2.09 Å away) moves about 0.1 Å outwards. At a charge of 0, its nearest Ta (at first 1.99 Å away) moves by under 0.05 Å on average, and its nearest Mg (at first 2.09 Å away) moves by under 0.05 Å on average. At a charge of −1, with one unpaired electron and 77% of the atoms' spin on one Ta, its nearest Ta (at first 1.99 Å away) moves about 0.15 Å inwards, and its nearest Mg (at first 2.09 Å away) moves by under 0.05 Å on average. At a charge of −2, with two unpaired electrons and 61% of the atoms' spin on one Ta, its nearest Ta (at first 1.99 Å away) moves about 0.25 Å inwards, and its nearest Mg (at first 2.09 Å away) moves about 0.05 Å inwards.", "Where a closed shell's last filled and first empty orbitals lay close in energy and were at least partly localised, our DFT code relaxed it in r²SCAN both without spin and as a triplet. For the charge of −2, where they lay 0.31 eV apart, the triplet was then relaxed in VASP too, and there it lies 0.10 eV lower than the closed shell, and so takes its place. So the spin at −2 is unsure in r²SCAN. Our DFT code then ran DD-RSH-CAM on both spins, each held at its own structure in r²SCAN. The higher spin's energy is VASP's for the closed shell plus our DFT code's difference, and its atoms' spins are our DFT code's, by Hirshfeld's partition. In DD-RSH-CAM the triplet at −2 is 0.28 eV lower than the closed shell, and takes its place. No state with opposed spins and no net moment was sought.", "Much of the conduction-band bottom lies on La, whose 4f levels r²SCAN misplaces, so the defect's levels are less sure than usual.", "Each charge's spin was chosen at a k-point that splits degenerate levels, and in PBEsol unless another came close there or a triplet was run as above, so a higher one may be the true one.", "In the study in r²SCAN, the last electron at a charge of −1 and −2 is bound hardly more deeply, if at all, than one that traps itself in the perfect crystal, which gains 0.68 eV with its self-interaction avoided. So it may belong or pass to the host, and those charges may not be stable."]}, "run_times": {"this_property": ["Our DFT code, r²SCAN DFPT permittivity and Born charges with their ground state (20 atoms, 36 k-points, further k-points of its own for the field's response): 15 s on 16 vCPUs (AMD EPYC).", "Our DFT code, RPA@r²SCAN dielectric matrix at one q-point with its ground state (20 atoms, 2 k-points, 1,059 empty bands, 150 eV screening cutoff): 20 s on 16 vCPUs (AMD EPYC).", "Our DFT code, DD-RSH-CAM single point (20 atoms, 24 k-points): 66 s on 16 vCPUs (AMD EPYC).", "Our DFT code, DD-RSH-CAM's screened stand-in single point with band energies (20 atoms, 24 k-points, bands at 2 k-points): 1.8 min on 16 vCPUs (AMD EPYC).", "Our DFT code, r²SCAN single point (20 atoms, 36 k-points): 13 s on 4 vCPUs (Intel Xeon).", "Our DFT code, HSE06 single point with band energies (20 atoms, 24 k-points, bands at 2 k-points): 91 s on 16 vCPUs (AMD EPYC).", "Our DFT code, r²SCAN single point with band energies (20 atoms, 80 k-points, bands at 4 k-points): 25 s on 4 vCPUs (Intel Xeon).", "Our DFT code, r²SCAN DFPT Γ-point phonons, permittivity and Born charges with their ground state (20 atoms, 36 k-points, further k-points of its own for the field's response): 65 s on 16 vCPUs (AMD EPYC).", "pydefect, finite-size charge corrections, 22 runs: 2 to 4 s each on 4 vCPUs, summing to 56 s.", "Our DFT code, r²SCAN relaxation of a supercell's atoms, to compare its spins, 2 runs (79 atoms, 1 k-point): 92 s (2 steps) and 8.7 min (spin-polarised, 5 steps) on 4 vCPUs (Intel Xeon).", "Our DFT code, DD-RSH-CAM single point of a supercell, to compare its spins, 2 runs (79 atoms, 1 k-point): 5.2 min and 39 min (spin-polarised) on 4 vCPUs (Intel Xeon).", "Its runs, timed or not, include those on the perfect crystal, and the semilocal search for the defect's structures."]}}